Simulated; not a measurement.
{"formula": "IrSn2", "space_group": "Fm-3m", "property": "lattice thermal conductivity", "of": {"temperature_K": 600}, "method": {"name": "the phonons' Boltzmann equation with three-phonon, four-phonon and isotope scattering but none by electrons, and wave-like tunnelling between branches, on forces from r²SCAN", "program": "The DFT code, phono3py 4.13 and FourPhonon 1.3, with our own scripts for the force constants", "known_error": "In our test on six metals, against the lattice's part in published calculations that have the electrons' scattering, three came within 15% and three were about 2 to 4 times too high, and four carbides and nitrides that we checked for their high values were 4 to 9 times too high."}, "notes": ["The conductivity is a mean over directions, for the perfect lattice as it is at 0 K, whether or not that survives to this temperature.", "The force constants were fitted to the forces in 70 randomly displaced supercells, without the long-range forces of Born charges, which need a gap.", "In r²SCAN the crystal has no gap, or one of under 0.1 eV. Heat that electrons carry, which is most of a good metal's, is left out, and so is their scattering of phonons. In our test, InAs, InSb and black phosphorus, whose calculated gaps are under 0.1 eV, came within 13% of their measured conductivities. Cu, TiC and θ-TaN came within 15% of the lattice's part in published calculations that have that scattering, but W was 4 times as high. Al was about 2 to 3.5 times as high as published even without it.", "The strongest bonds set the cubic forces' share, which says little of a loosely held atom.", "The carriers' medians are weighted by the heat that each mode carries, and that of the free path needn't be the product of the other two. These medians follow whichever modes still carry the heat, so more scattering can raise them.", "Branches are counted from the lowest at each wavevector.", "The phonons' mesh has 4,913 wavevectors, and a listed mode's share of the heat is that of all its equivalent wavevectors together. The modes nearest Γ also stand for the longer waves that the mesh misses, so their shares, and those of the lowest frequencies, depend on the mesh.", "Tunnelling between branches is in the conductivity, and is left out of the shares of the heat and of the medians. Tunnelling isn't calculated again for any figure in grains, with one isotope or without four-phonon scattering.", "The grains' walls are taken to scatter every phonon.", "The heat capacity and the diffusivity too are the vibrations' alone.", "The supercells' electrons are smeared by 0.2 eV, which weakens any anomaly that comes from the Fermi surface.", "Wavevectors q are in the reciprocal axes of the conventional cell.", "The values leave out spin–orbit coupling."], "caution": "The crystal's structure or ground state is in some doubt; see the notes after the results.", "structure": {"cell": {"a": 6.367}, "sites": [["Ir", "4a", 0, 0, 0], ["Sn", "8c", 0.25, 0.25, 0.25]], "relaxed_in": "r²SCAN", "starting_structure": "a measured one from the Crystallography Open Database"}, "values": {"conductivity_W_per_m_K": 3.2, "isotopically_pure_conductivity_W_per_m_K": 3.2, "conductivity_in_100_nm_grains_W_per_m_K": 2.6, "lattice_thermal_diffusivity_mm2_per_s": 1.7, "isochoric_heat_capacity_MJ_per_m3_K": 1.91, "heat_carriers": {"median_free_path_nm": 6.3, "median_speed_km_per_s": 1.7, "median_lifetime_ps": 3.1, "percent_of_heat_capacity_that_carries_half_the_heat": 5.3}, "frequency_below_which_heat_is_carried_cm-1": {"50%": 63, "90%": 136}, "percent_of_heat_by_frequency_cm-1": {"0 to 20": 11, "20 to 40": 21, "40 to 60": 15, "60 to 80": 16, "80 to 100": 8, "100 to 120": 11, "120 to 140": 10, "140 to 160": 6, "over 160": 3}, "percent_of_heat_by_branch": {"1": 24, "2": 20, "3": 32, "4": 5, "5": 5, "6": 8, "7 to 9": 5}, "modes_that_carry_the_most_heat": [{"branch": 3, "at": "q = (1/17, 1/17, 1/17)", "equivalent_wavevectors": 8, "frequency_cm-1": 21, "speed_km_per_s": 4.0, "lifetime_ps": 43, "percent_of_heat": 4.2}, {"branch": 3, "at": "q = (3/17, 1/17, 1/17)", "equivalent_wavevectors": 24, "frequency_cm-1": 40, "speed_km_per_s": 3.7, "lifetime_ps": 15, "percent_of_heat": 2.7}, {"branch": 3, "at": "q = (2/17, 0, 0)", "equivalent_wavevectors": 6, "frequency_cm-1": 24, "speed_km_per_s": 3.9, "lifetime_ps": 41, "percent_of_heat": 2.7}, {"branch": 2, "at": "q = (1/17, 1/17, 1/17)", "equivalent_wavevectors": 8, "frequency_cm-1": 9, "speed_km_per_s": 1.7, "lifetime_ps": 120, "percent_of_heat": 2.3}, {"branch": 1, "at": "q = (1/17, 1/17, 1/17)", "equivalent_wavevectors": 8, "frequency_cm-1": 9, "speed_km_per_s": 1.7, "lifetime_ps": 120, "percent_of_heat": 2.3}, {"branch": 3, "at": "q = (2/17, 2/17, 0)", "equivalent_wavevectors": 12, "frequency_cm-1": 34, "speed_km_per_s": 3.8, "lifetime_ps": 18, "percent_of_heat": 1.9}, {"branch": 1, "at": "q = (2/17, 2/17, 0)", "equivalent_wavevectors": 12, "frequency_cm-1": 15, "speed_km_per_s": 1.7, "lifetime_ps": 70, "percent_of_heat": 1.5}, {"branch": 3, "at": "q = (4/17, 2/17, 0)", "equivalent_wavevectors": 24, "frequency_cm-1": 53, "speed_km_per_s": 3.5, "lifetime_ps": 7.9, "percent_of_heat": 1.2}], "heat_capacity_weighted_anharmonic_linewidth_percent_of_frequency": 3.2, "cubic_forces_at_classical_thermal_displacements_percent_of_harmonic": 28, "four_phonon_percent_of_heat_carrying_phonons_scattering": 15, "tunnelling_percent_of_conductivity": 4}, "ground_state": {"method": "r²SCAN", "program": "dft", "energy_above_hull_meV_per_atom": 0, "magnetic_order": "none"}, "notes_on_the_results": {"notes": ["The conductivity would be 20% higher without four-phonon scattering, and 2% lower in the relaxation-time approximation.", "Our own correction for the longest sound waves, which phono3py's mesh samples poorly, gives 6% of the conductivity.", "A separate calculation of its harmonic spectrum, by frozen waves, found no imaginary mode at its own wavevectors.", "The remaining notes are on the crystal's structure and ground state.", "Learned potentials relaxed some other structures of this formula and put them higher, and DFT didn't calculate them, so one may still be lower."]}, "run_times": {"this_property": ["Drawing of randomly displaced supercells: 1 s on 4 vCPUs (Intel Xeon).", "r²SCAN single point, 74 runs: from 7 s (18 atoms, 48 k-points) to 58 s (27 atoms, 48 k-points) on 16 vCPUs, summing to 24 min.", "phono3py and FourPhonon, phonon Boltzmann transport with three-phonon scattering and randomly sampled four-phonon processes, after a fit of force constants to given forces (3 atoms, 4,913 three-phonon q-points): 1.7 min on 16 vCPUs (AMD EPYC).", "Together these used 6.9 vCPU-hours."]}}